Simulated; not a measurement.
{"formula": "MgHgTe2", "space_group": "P3m1", "property": "effective masses", "method": {"name": "r²SCAN+rVV10 without spin–orbit coupling or phonons, as the bare bands' conductivity masses, averaged over each edge's carriers at 300 K", "program": "The DFT code and BoltzTraP2 26.3.1", "known_error": "In our tests against HSE06 with spin–orbit coupling, r²SCAN's mean masses were 8% off for the electrons of 12 semiconductors and 13% off for the holes of nine, which were mostly too light."}, "notes": ["A carrier's mass is the harmonic mean over directions.", "The distance to the next band is the least at one k-point, among the states within 0.1 eV of the edge.", "Spin–orbit coupling on its heavy atoms can change the masses markedly.", "Spin–orbit coupling splits a degenerate valence top, and can make the holes' density-of-states mass lighter.", "The remaining notes are on the crystal's structure and ground state.", "The ground state's two gaps alone don't show whether spin–orbit coupling has inverted the bands.", "Without spin–orbit coupling, a narrow gap in r²SCAN+rVV10 of a compound of Sb, Te, Hg or Tl can be too wide as well as too narrow.", "With spin–orbit coupling a gap in r²SCAN+rVV10 is usually too narrow, unless the bands are inverted, so it needn't be nearer the real one than the gap without."], "values": {"electron_mass_mₑ": 0.082, "electron_masses_by_direction_mₑ": {"in the ab plane": 0.069, "along c": 0.13}, "electron_density_of_states_mass_mₑ": 0.078, "effective_density_of_conduction_states_at_300_K_per_cm3": 5.5e+17, "conduction_bottom_at": "Γ", "distance_to_the_next_conduction_band_eV": 1.96, "hole_mass_mₑ": 0.74, "hole_masses_by_direction_mₑ": {"in the ab plane": 0.56, "along c": 2.2}, "hole_density_of_states_mass_mₑ": 1.3, "effective_density_of_valence_states_at_300_K_per_cm3": 3.8e+19, "valence_top_at": "Γ", "distance_to_the_next_valence_band_eV": 0.0}, "structure": {"cell": {"a": 4.589, "c": 7.479}, "sites": [["Mg", "1a", 0, 0, 0], ["Hg", "1b", "1/3", "2/3", 0.4932], ["Te", "1a", 0, 0, 0.6251], ["Te", "1b", "1/3", "2/3", 0.1143]], "relaxed_in": "r²SCAN+rVV10", "starting_structure": "a calculated one from the Alexandria database"}, "ground_state": {"method": "r²SCAN+rVV10", "program": "dft", "energy_above_hull_meV_per_atom": 15, "magnetic_order": "none"}, "notes_on_the_results": {"notes": ["Two bands meet at the valence top."]}, "run_times": {"this_property": ["r²SCAN+rVV10 single point with band energies, 4 runs (4 atoms, 240 k-points): from 14 s (bands at 54 k-points) to 19 s (bands at 134 k-points) on 4 vCPUs (AMD EPYC), summing to 68 s.", "r²SCAN+rVV10 single point with band energies, 2 runs (4 atoms, 240 k-points, bands at 320 k-points): 8 to 11 s each on 16 vCPUs (AMD EPYC).", "BoltzTraP2, band interpolation and Boltzmann transport (4 atoms, 4 bands, 434 irreducible k-points): 15 s on 4 vCPUs (Intel Xeon).", "Together these used 11 vCPU-minutes."]}}